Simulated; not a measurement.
{"formula": "La2MnIr3Si4", "space_group": "P-4m2", "property": "orbital make-up of the electronic states", "method": {"name": "r²SCAN, with Löwdin's projections of the states", "program": "our DFT code", "known_error": "In our tests on 61 crystals, our DFT code and VASP agreed within 0.05 eV on a centre and 1 point on a share nine times in ten, but another choice of orbitals often changes a share by 10 to 60% of itself, and typically moves a centre by 0.1 eV, or by 0.3 for an early metal's d and 0.7 for a metal's p."}, "notes": ["Our DFT code projects the states on free atoms' orbitals, made orthogonal by Löwdin's method, and our own script averages over energy, so counts and shares are approximate.", "A shell's centre is the mean energy of the middle 80% of its filled states, over all its element's atoms, and its marks are the means around their 10% and 90% points. Its count includes its share of the bonds, so a formally empty shell has one too.", "Energies are from the Fermi level, and states are counted down to −12 eV, or −17 for La 5d and Si 3p. A shell may have gaps between its marks, so its centre is a mean and needn't be a level. Weight in a distant band can pull a mark far out, and the centre too.", "Densities of states are of both spins, and are converged to about 5%, except beside narrow peaks and in dips. Those at the Fermi level are averaged over about 0.1 eV, so beside a steep edge they take in its tail.", "The rest of the states lies in shells that aren't named, such as most elements' outer s, or in no orbital, as between the atoms. Most metals' empty p shells aren't projected on, so their neighbours' counts and shares take in part of that weight.", "The d shell of La is wide enough to take in part of the neighbours' states, so its weight in the filled states and at the Fermi level can be too high.", "The f shell of La is empty in the free atom, so its count is mixed in from other states, and its weight in the filled states and at the Fermi level depends much on the projection.", "These states are calculated without spin–orbit coupling, which would split Ir 5d.", "The remaining notes are on the crystal's structure and ground state.", "r²SCAN can give a metal moments that are too large, or that the real one lacks, and can choose the wrong order."], "structure": {"cell": {"a": 4.193, "c": 10.144}, "sites": [["La", "2g", 0, 0.5, 0.256], ["Mn", "1a", 0, 0, 0], ["Ir", "1b", 0.5, 0.5, 0], ["Ir", "2g", 0, 0.5, 0.622], ["Si", "1c", 0.5, 0.5, 0.5], ["Si", "1d", 0, 0, 0.5], ["Si", "2g", 0, 0.5, 0.8657]], "relaxed_in": "r²SCAN", "starting_structure": "a calculated one from the Alexandria database"}, "values": {"filled_shells": {"La 5d": {"electrons_per_atom": 2.3, "centre_eV": -2.86, "lower_mark_eV": -8.0, "upper_mark_eV": -0.3}, "La 4f": {"electrons_per_atom": 0.2, "centre_eV": -1.99, "lower_mark_eV": -5.4, "upper_mark_eV": -0.2}, "Mn 3d": {"electrons_per_atom": 5.6, "centre_eV": -2.84, "lower_mark_eV": -4.5, "upper_mark_eV": -0.9}, "Ir 5d": {"electrons_per_atom": 8.1, "centre_eV": -3.13, "lower_mark_eV": -5.4, "upper_mark_eV": -1.2}, "Si 3p": {"electrons_per_atom": 2.8, "centre_eV": -3.65, "lower_mark_eV": -7.2, "upper_mark_eV": -0.6}}, "states_at_the_fermi_level_per_eV_per_atom": 0.56, "mean_states_per_eV_per_atom_in_ranges_from_the_fermi_level": {"−1.5 to 0 eV": 0.63, "−0.3 to 0 eV": 0.63, "0 to 0.3 eV": 0.5, "0 to 1.5 eV": 0.5}, "shares_at_the_fermi_level_percent": {"Si 3p": 28, "Ir 5d": 27, "La 5d": 24, "Mn 3d": 9, "La 4f": 3, "the rest": 9}, "states_at_the_fermi_level_per_eV_per_atom_of_its_element": {"La 5d": 0.67, "La 4f": 0.088, "Mn 3d": 0.52, "Ir 5d": 0.5, "Si 3p": 0.39}}, "ground_state": {"method": "r²SCAN", "program": "our DFT code", "energy_above_hull_meV_per_atom": 50, "magnetic_order": "antiferromagnetic"}, "notes_on_the_results": {"notes": ["Within 1.5 eV of the Fermi level the density of states, per eV and atom and averaged over about 0.1 eV, is highest (0.74) at +1.35 eV. Within 1.5 eV of the Fermi level it is lowest (0.35) at +0.65 eV."]}, "run_times": {"this_property": ["Our DFT code, r²SCAN single point with density of states (20 atoms, 225 k-points, 1,296-point k-mesh for the density of states, spin-polarised): 3.5 min on 16 vCPUs (AMD EPYC)."]}}